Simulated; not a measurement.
{"material": "amorphous Sr₀.₅Ta₀.₅O₁.₀₇N₀.₄₆ on 4H-SiC", "family": "amorphous insulators on GaN and silicon carbide", "design": {"channel": "4H-SiC", "host": "Ta", "guest": "Sr", "share": 0.5, "nitrogen": 0.3}, "what": "one periodic stack of amorphous Sr₀.₅Ta₀.₅O₁.₀₇N₀.₄₆ and 4H-SiC(0001), with two interfaces", "formula": "Sr19Ta19C120H24N21O47Si120", "method": "Quenched from the melt with the learned potential PET-MAD, and partly relaxed in r²SCAN with the channel's inner planes held. The barriers use this stack's line-up, HSE06 edges for the channel, and dielectric-dependent PBE0 edges for the vibrating glass. The channel is two mirrored halves, whose backs are capped with hydrogen and face each other across a gap.", "check_against_measurements": {"summary": "Barriers for holes were compared with 18 photoemission values from three groups, mostly of simple oxides on GaN. A change of insulator within one group's values was 0.63 eV off, against 1.03 eV for predicting no change, but among the metal oxides alone it was hardly better than predicting no change. Barriers for electrons failed the same check (1.6 eV off, no better than no change), and oxynitrides, the interface's own dipole and the other properties are unchecked.", "properties": {"barrier for holes": {"bar": "missed, with an error in a change of 0.63 eV, where 0.5 was allowed and predicting no change gives 1.03", "least_change_taken_as_resolved": "0.65 eV"}}, "failed": {"barrier for electrons": "an error in a change of 1.63 eV, against a bar of 0.50 and 1.60 for predicting no change"}}, "known_limit": "Against 12 measured cases on GaN and SiC, ten of this method's conduction edges were within about 0.8 eV, as often high as low. MgO's was about 3 eV too low, and that of an oxide of Al and Ti 1.5 eV too high. So a change in the barrier for electrons between insulators was no better than predicting none.", "caveats": ["By our own rule, a cell is partly crystallised if its cations' strongest Bragg peak is over half a perfect crystal's. Glassy ones have 0.15 to 0.4 of it, and some lie between.", "The hybrid's gaps of these glasses can miss those of real films by about 2 eV either way. Silica's is 9.9 eV against a measured 8.9 (Afanas'ev and Stesmans, 2000), and MgO's barriers on GaN are 2.3 eV for holes and 0.1 for electrons, against a measured 1.2 and 2.8 (Supardan and colleagues, 2019)."], "quench_ps": 13.8, "partly_crystallised": false, "strongest_bragg_peak_of_the_cations": 0.269, "barriers_ev": {"electrons": 1.043, "holes": 0.502}, "r2scan_gap_at_one_k_point_ev": 1.261, "largest_force_left_ev_angstrom": 0.044, "structure_from_learned_potential": {"lattice_angstrom": [[9.228, 5.328, 0.0], [-9.228, 5.328, 0.0], [0.0, 0.0, 47.902]], "sites_fractional": [["Si", 0.0033, 0.5003, 0.5728], ["Si", 0.1607, 0.8294, 0.5734], ["Si", 0.9983, 0.0014, 0.5731], ["Si", 0.1664, 0.3318, 0.5639], ["Si", 0.3331, 0.673, 0.5728], ["Si", 0.335, 0.1704, 0.5731], ["Si", 0.5058, 0.5044, 0.5733], ["Si", 0.6659, 0.8357, 0.5737], ["Si", 0.4965, 0.9999, 0.5722], ["Si", 0.6676, 0.3342, 0.5715], ["Si", 0.8314, 0.6703, 0.5729], ["Si", 0.8323, 0.1651, 0.5721], ["C", 0.1665, 0.6668, 0.5589], ["C", 0.3298, 0.0002, 0.5599], ["C", 0.1677, 0.1656, 0.5583], ["C", 0.3352, 0.5031, 0.5607], ["C", 0.4995, 0.8349, 0.5591], ["C", 0.5012, 0.3366, 0.5594], ["C", 0.6659, 0.6691, 0.559], ["C", 0.8322, 0.0004, 0.5589], ["C", 0.6659, 0.1668, 0.5588], ["C", 0.8354, 0.5027, 0.5601], ["C", 0.9979, 0.8344, 0.5594], ["C", 0.9987, 0.3321, 0.5583], ["Si", 0.1668, 0.6674, 0.5198], ["Si", 0.3326, 0.9998, 0.5201], ["Si", 0.1665, 0.1652, 0.5187], ["Si", 0.3347, 0.5016, 0.5193], ["Si", 0.5001, 0.8341, 0.5198], ["Si", 0.5006, 0.3341, 0.5198], ["Si", 0.667, 0.6673, 0.5198], ["Si", 0.8324, 0.9993, 0.5198], ["Si", 0.6661, 0.166, 0.5196], ["Si", 0.8339, 0.5011, 0.52], ["Si", 0.9991, 0.8333, 0.52], ["Si", 0.9988, 0.3328, 0.5186], ["C", 0.1667, 0.5, 0.5065], ["C", 0.3333, 0.8333, 0.5065], ["C", 0.1667, 1.0, 0.5065], ["C", 0.3333, 0.3333, 0.5065], ["C", 0.5, 0.6667, 0.5065], ["C", 0.5, 0.1667, 0.5065], ["C", 0.6667, 0.5, 0.5065], ["C", 0.8333, 0.8333, 0.5065], ["C", 0.6667, 1.0, 0.5065], ["C", 0.8333, 0.3333, 0.5065], ["C", 0.0, 0.6667, 0.5065], ["C", 0.0, 0.1667, 0.5065], ["Si", 0.1667, 0.5, 0.467], ["Si", 0.3333, 0.8333, 0.467], ["Si", 0.1667, 1.0, 0.467], ["Si", 0.3333, 0.3333, 0.467], ["Si", 0.5, 0.6667, 0.467], ["Si", 0.5, 0.1667, 0.467], ["Si", 0.6667, 0.5, 0.467], ["Si", 0.8333, 0.8333, 0.467], ["Si", 0.6667, 1.0, 0.467], ["Si", 0.8333, 0.3333, 0.467], ["Si", 0.0, 0.6667, 0.467], ["Si", 0.0, 0.1667, 0.467], ["C", 0.1667, 0.6667, 0.4538], ["C", 0.3333, 0.0, 0.4538], ["C", 0.1667, 0.1667, 0.4538], ["C", 0.3333, 0.5, 0.4538], ["C", 0.5, 0.8333, 0.4538], ["C", 0.5, 0.3333, 0.4538], ["C", 0.6667, 0.6667, 0.4538], ["C", 0.8333, 0.0, 0.4538], ["C", 0.6667, 0.1667, 0.4538], ["C", 0.8333, 0.5, 0.4538], ["C", 0.0, 0.8333, 0.4538], ["C", 0.0, 0.3333, 0.4538], ["Si", 0.1667, 0.6667, 0.4144], ["Si", 0.3333, 0.0, 0.4144], ["Si", 0.1667, 0.1667, 0.4144], ["Si", 0.3333, 0.5, 0.4144], ["Si", 0.5, 0.8333, 0.4144], ["Si", 0.5, 0.3333, 0.4144], ["Si", 0.6667, 0.6667, 0.4144], ["Si", 0.8333, 0.0, 0.4144], ["Si", 0.6667, 0.1667, 0.4144], ["Si", 0.8333, 0.5, 0.4144], ["Si", 0.0, 0.8333, 0.4144], ["Si", 0.0, 0.3333, 0.4144], ["C", 1.0, 0.5, 0.4014], ["C", 0.1667, 0.8333, 0.4014], ["C", 0.0, 0.0, 0.4014], ["C", 0.1667, 0.3333, 0.4014], ["C", 0.3333, 0.6667, 0.4014], ["C", 0.3333, 0.1667, 0.4014], ["C", 0.5, 0.5, 0.4014], ["C", 0.6667, 0.8333, 0.4014], ["C", 0.5, 1.0, 0.4014], ["C", 0.6667, 0.3333, 0.4014], ["C", 0.8333, 0.6667, 0.4014], ["C", 0.8333, 0.1667, 0.4014], ["Si", 1.0, 0.5, 0.3618], ["Si", 0.1667, 0.8333, 0.3618], ["Si", 0.0, 0.0, 0.3618], ["Si", 0.1667, 0.3333, 0.3618], ["Si", 0.3333, 0.6667, 0.3618], ["Si", 0.3333, 0.1667, 0.3618], ["Si", 0.5, 0.5, 0.3618], ["Si", 0.6667, 0.8333, 0.3618], ["Si", 0.5, 1.0, 0.3618], ["Si", 0.6667, 0.3333, 0.3618], ["Si", 0.8333, 0.6667, 0.3618], ["Si", 0.8333, 0.1667, 0.3618], ["C", 0.1667, 0.6667, 0.3487], ["C", 0.3333, 0.0, 0.3487], ["C", 0.1667, 0.1667, 0.3487], ["C", 0.3333, 0.5, 0.3487], ["C", 0.5, 0.8333, 0.3487], ["C", 0.5, 0.3333, 0.3487], ["C", 0.6667, 0.6667, 0.3487], ["C", 0.8333, 0.0, 0.3487], ["C", 0.6667, 0.1667, 0.3487], ["C", 0.8333, 0.5, 0.3487], ["C", 0.0, 0.8333, 0.3487], ["C", 0.0, 0.3333, 0.3487], ["H", 0.1667, 0.6667, 0.3263], ["H", 0.3333, 0.0, 0.3263], ["H", 0.1667, 0.1667, 0.3263], ["H", 0.3333, 0.5, 0.3263], ["H", 0.5, 0.8333, 0.3263], ["H", 0.5, 0.3333, 0.3263], ["H", 0.6667, 0.6667, 0.3263], ["H", 0.8333, 0.0, 0.3263], ["H", 0.6667, 0.1667, 0.3263], ["H", 0.8333, 0.5, 0.3263], ["H", 0.0, 0.8333, 0.3263], ["H", 0.0, 0.3333, 0.3263], ["Si", 0.998, 0.4963, 0.999], ["Si", 0.1603, 0.8262, 0.0015], ["Si", 0.0045, 0.9991, 0.9982], ["Si", 0.1647, 0.3357, 0.0005], ["Si", 0.3341, 0.6686, 0.9987], ["Si", 0.3314, 0.1743, 0.0015], ["Si", 0.5004, 0.5085, 0.9965], ["Si", 0.6691, 0.837, 0.9981], ["Si", 0.4976, 0.0021, 0.9984], ["Si", 0.6656, 0.3368, 0.0106], ["Si", 0.8321, 0.6667, 0.9969], ["Si", 0.8369, 0.165, 0.9994], ["C", 0.165, 0.6633, 0.0131], ["C", 0.33, 0.0018, 0.0124], ["C", 0.1656, 0.1696, 0.0136], ["C", 0.3344, 0.5016, 0.0124], ["C", 0.5011, 0.838, 0.012], ["C", 0.4989, 0.34, 0.0128], ["C", 0.6664, 0.6675, 0.0119], ["C", 0.8364, 0.0, 0.0125], ["C", 0.6663, 0.1674, 0.0126], ["C", 0.8344, 0.503, 0.0134], ["C", 0.9968, 0.8301, 0.0128], ["C", 0.9985, 0.3328, 0.0135], ["Si", 0.1666, 0.6656, 0.0524], ["Si", 0.3322, 0.9996, 0.0523], ["Si", 0.1656, 0.1667, 0.0527], ["Si", 0.3343, 0.501, 0.052], ["Si", 0.5001, 0.8339, 0.0518], ["Si", 0.4989, 0.3355, 0.0534], ["Si", 0.6664, 0.6671, 0.0515], ["Si", 0.8343, 0.9996, 0.0519], ["Si", 0.6668, 0.1653, 0.0532], ["Si", 0.8349, 0.5022, 0.0533], ["Si", 0.9984, 0.8326, 0.0522], ["Si", 0.0003, 0.3332, 0.0526], ["C", 0.1667, 0.5, 0.0656], ["C", 0.3333, 0.8333, 0.0656], ["C", 0.1667, 1.0, 0.0656], ["C", 0.3333, 0.3333, 0.0656], ["C", 0.5, 0.6667, 0.0656], ["C", 0.5, 0.1667, 0.0656], ["C", 0.6667, 0.5, 0.0656], ["C", 0.8333, 0.8333, 0.0656], ["C", 0.6667, 1.0, 0.0656], ["C", 0.8333, 0.3333, 0.0656], ["C", 0.0, 0.6667, 0.0656], ["C", 0.0, 0.1667, 0.0656], ["Si", 0.1667, 0.5, 0.1051], ["Si", 0.3333, 0.8333, 0.1051], ["Si", 0.1667, 1.0, 0.1051], ["Si", 0.3333, 0.3333, 0.1051], ["Si", 0.5, 0.6667, 0.1051], ["Si", 0.5, 0.1667, 0.1051], ["Si", 0.6667, 0.5, 0.1051], ["Si", 0.8333, 0.8333, 0.1051], ["Si", 0.6667, 1.0, 0.1051], ["Si", 0.8333, 0.3333, 0.1051], ["Si", 0.0, 0.6667, 0.1051], ["Si", 0.0, 0.1667, 0.1051], ["C", 0.1667, 0.6667, 0.1183], ["C", 0.3333, 0.0, 0.1183], ["C", 0.1667, 0.1667, 0.1183], ["C", 0.3333, 0.5, 0.1183], ["C", 0.5, 0.8333, 0.1183], ["C", 0.5, 0.3333, 0.1183], ["C", 0.6667, 0.6667, 0.1183], ["C", 0.8333, 0.0, 0.1183], ["C", 0.6667, 0.1667, 0.1183], ["C", 0.8333, 0.5, 0.1183], ["C", 0.0, 0.8333, 0.1183], ["C", 0.0, 0.3333, 0.1183], ["Si", 0.1667, 0.6667, 0.1577], ["Si", 0.3333, 0.0, 0.1577], ["Si", 0.1667, 0.1667, 0.1577], ["Si", 0.3333, 0.5, 0.1577], ["Si", 0.5, 0.8333, 0.1577], ["Si", 0.5, 0.3333, 0.1577], ["Si", 0.6667, 0.6667, 0.1577], ["Si", 0.8333, 0.0, 0.1577], ["Si", 0.6667, 0.1667, 0.1577], ["Si", 0.8333, 0.5, 0.1577], ["Si", 0.0, 0.8333, 0.1577], ["Si", 0.0, 0.3333, 0.1577], ["C", 1.0, 0.5, 0.1707], ["C", 0.1667, 0.8333, 0.1707], ["C", 0.0, 0.0, 0.1707], ["C", 0.1667, 0.3333, 0.1707], ["C", 0.3333, 0.6667, 0.1707], ["C", 0.3333, 0.1667, 0.1707], ["C", 0.5, 0.5, 0.1707], ["C", 0.6667, 0.8333, 0.1707], ["C", 0.5, 1.0, 0.1707], ["C", 0.6667, 0.3333, 0.1707], ["C", 0.8333, 0.6667, 0.1707], ["C", 0.8333, 0.1667, 0.1707], ["Si", 1.0, 0.5, 0.2102], ["Si", 0.1667, 0.8333, 0.2102], ["Si", 0.0, 0.0, 0.2102], ["Si", 0.1667, 0.3333, 0.2102], ["Si", 0.3333, 0.6667, 0.2102], ["Si", 0.3333, 0.1667, 0.2102], ["Si", 0.5, 0.5, 0.2102], ["Si", 0.6667, 0.8333, 0.2102], ["Si", 0.5, 1.0, 0.2102], ["Si", 0.6667, 0.3333, 0.2102], ["Si", 0.8333, 0.6667, 0.2102], ["Si", 0.8333, 0.1667, 0.2102], ["C", 0.1667, 0.6667, 0.2234], ["C", 0.3333, 0.0, 0.2234], ["C", 0.1667, 0.1667, 0.2234], ["C", 0.3333, 0.5, 0.2234], ["C", 0.5, 0.8333, 0.2234], ["C", 0.5, 0.3333, 0.2234], ["C", 0.6667, 0.6667, 0.2234], ["C", 0.8333, 0.0, 0.2234], ["C", 0.6667, 0.1667, 0.2234], ["C", 0.8333, 0.5, 0.2234], ["C", 0.0, 0.8333, 0.2234], ["C", 0.0, 0.3333, 0.2234], ["H", 0.1667, 0.6667, 0.2458], ["H", 0.3333, 0.0, 0.2458], ["H", 0.1667, 0.1667, 0.2458], ["H", 0.3333, 0.5, 0.2458], ["H", 0.5, 0.8333, 0.2458], ["H", 0.5, 0.3333, 0.2458], ["H", 0.6667, 0.6667, 0.2458], ["H", 0.8333, 0.0, 0.2458], ["H", 0.6667, 0.1667, 0.2458], ["H", 0.8333, 0.5, 0.2458], ["H", 0.0, 0.8333, 0.2458], ["H", 0.0, 0.3333, 0.2458], ["O", 0.9314, 0.3403, 0.9128], ["O", 0.6485, 0.7021, 0.7731], ["O", 0.0144, 0.4854, 0.6057], ["N", 0.4888, 0.0197, 0.9623], ["N", 0.7212, 0.5851, 0.6633], ["O", 0.3321, 0.663, 0.9653], ["O", 0.3422, 0.189, 0.9669], ["O", 0.142, 0.8108, 0.6067], ["Ta", 0.3057, 0.4592, 0.9386], ["Ta", 0.1229, 0.4266, 0.7983], ["O", 0.9, 0.9377, 0.7106], ["Ta", 0.3398, 0.5541, 0.6838], ["Ta", 0.7853, 0.6496, 0.7644], ["N", 0.8041, 0.6325, 0.7243], ["O", 0.3332, 0.1849, 0.6065], ["Ta", 0.3512, 0.098, 0.7411], ["Ta", 0.3375, 0.8047, 0.8456], ["O", 0.8028, 0.8497, 0.6573], ["Sr", 0.4851, 0.8325, 0.9262], ["N", 0.4979, 0.5125, 0.959], ["O", 0.0317, 0.0048, 0.9653], ["Sr", 0.1267, 0.3677, 0.6308], ["O", 0.0072, 0.4251, 0.7571], ["O", 0.3462, 0.0467, 0.7824], ["Ta", 0.8648, 0.0245, 0.6327], ["Sr", 0.1443, 0.1701, 0.6987], ["N", 0.9772, 0.1544, 0.6602], ["Sr", 0.7604, 0.0674, 0.6976], ["O", 0.9609, 0.7992, 0.7781], ["Sr", 0.9738, 0.6128, 0.6404], ["Ta", 0.4519, 0.1091, 0.8171], ["O", 0.2755, 0.5896, 0.9161], ["Sr", 0.6697, 0.3906, 0.7013], ["O", 0.5361, 0.256, 0.7415], ["O", 0.8736, 0.3482, 0.7052], ["Sr", 0.7251, 0.2957, 0.9497], ["O", 0.1662, 0.8249, 0.9666], ["Ta", 0.2449, 0.8606, 0.6961], ["Ta", 0.6838, 0.6863, 0.9437], ["O", 0.1556, 0.6735, 0.8595], ["Ta", 0.6669, 0.1604, 0.6269], ["O", 0.3405, 0.6857, 0.607], ["O", 0.13, 0.6677, 0.7192], ["Sr", 0.5034, 0.8042, 0.757], ["O", 0.1997, 0.1345, 0.7466], ["Ta", 0.3111, 0.009, 0.9524], ["Sr", 0.9336, 0.0196, 0.7632], ["Sr", 0.1658, 0.7538, 0.774], ["O", 0.6517, 0.2467, 0.6596], ["O", 0.9758, 0.4845, 0.9661], ["Sr", 0.3875, 0.1988, 0.883], ["N", 0.6654, 0.8357, 0.6092], ["N", 0.8279, 0.6547, 0.9612], ["O", 0.4899, 0.6704, 0.6526], ["O", 0.7233, 0.0354, 0.7462], ["O", 0.6761, 0.6578, 0.843], ["O", 0.7404, 0.4904, 0.7864], ["Sr", 0.4925, 0.3343, 0.6418], ["O", 0.5193, 0.517, 0.6078], ["N", 0.6909, 0.7547, 0.905], ["N", 0.4954, 0.9998, 0.6087], ["O", 0.2332, 0.424, 0.8286], ["Ta", 0.6657, 0.7904, 0.8665], ["Ta", 0.0551, 0.468, 0.7205], ["O", 0.4718, 0.2829, 0.8292], ["Sr", 0.7489, 0.2542, 0.7664], ["N", 0.6721, 0.8339, 0.9627], ["N", 0.0059, 0.0237, 0.6079], ["O", 0.3355, 0.9043, 0.736], ["Ta", 0.4642, 0.8321, 0.635], ["Sr", 0.8954, 0.5932, 0.8353], ["O", 0.1939, 0.4125, 0.7132], ["O", 0.4451, 0.6901, 0.7103], ["N", 0.6393, 0.1235, 0.8129], ["Sr", 0.1705, 0.4529, 0.8747], ["O", 0.8162, 0.6694, 0.6074], ["Sr", 0.478, 0.5034, 0.8085], ["O", 0.8299, 0.1639, 0.966], ["Ta", 0.8614, 0.7637, 0.6923], ["O", 0.2967, 0.9833, 0.9151], ["N", 0.9527, 0.2142, 0.7995], ["O", 0.6526, 0.9956, 0.6503], ["Ta", 0.6715, 0.6778, 0.6337], ["O", 0.3408, 0.3854, 0.6706], ["O", 0.1734, 0.5437, 0.6682], ["N", 0.0507, 0.8056, 0.6802], ["Ta", 0.8107, 0.3512, 0.8865], ["O", 0.2838, 0.5246, 0.7756], ["N", 0.8761, 0.3187, 0.8518], ["Ta", 0.8148, 0.1494, 0.8291], ["O", 0.3606, 0.8006, 0.8071], ["O", 0.8646, 0.5434, 0.887], ["Sr", 0.1844, 0.9925, 0.6373], ["N", 0.48, 0.7738, 0.8654], ["O", 0.0556, 0.5516, 0.8066], ["Sr", 0.0578, 0.641, 0.928], ["O", 0.6219, 0.2429, 0.9008], ["N", 0.3101, 0.0645, 0.6988], ["O", 0.6634, 0.3204, 0.6058], ["N", 0.3478, 0.8505, 0.6632], ["O", 0.1609, 0.3378, 0.966], ["N", 0.2584, 0.3224, 0.9105], ["Sr", 0.9857, 0.1401, 0.9332], ["N", 0.36, 0.9957, 0.8493], ["O", 0.7938, 0.9856, 0.8517], ["N", 0.837, 0.1751, 0.6082]]}, "structure_after_r2scan": {"lattice_angstrom": [[9.228, 5.328, 0.0], [-9.228, 5.328, 0.0], [0.0, 0.0, 47.902]], "sites_fractional": [["Si", 0.0048, 0.4994, 0.5728], ["Si", 0.1612, 0.8282, 0.5734], ["Si", 0.9985, 0.9987, 0.5731], ["Si", 0.1668, 0.3308, 0.5633], ["Si", 0.3334, 0.6717, 0.5728], ["Si", 0.3351, 0.1694, 0.5732], ["Si", 0.5064, 0.5022, 0.5734], ["Si", 0.6665, 0.8337, 0.5738], ["Si", 0.4969, 0.9985, 0.5726], ["Si", 0.6682, 0.3322, 0.5715], ["Si", 0.8319, 0.6681, 0.5726], ["Si", 0.8337, 0.1635, 0.5722], ["C", 0.1672, 0.666, 0.5589], ["C", 0.3303, 0.9993, 0.5601], ["C", 0.1676, 0.1646, 0.5584], ["C", 0.3356, 0.5015, 0.5608], ["C", 0.5001, 0.8337, 0.5592], ["C", 0.5018, 0.3349, 0.5594], ["C", 0.6664, 0.6674, 0.559], ["C", 0.8329, 0.9988, 0.559], ["C", 0.6668, 0.1652, 0.5589], ["C", 0.836, 0.5009, 0.5601], ["C", 0.9984, 0.8326, 0.5593], ["C", 0.9994, 0.3312, 0.5582], ["Si", 0.1668, 0.6674, 0.5198], ["Si", 0.3328, 0.9996, 0.5203], ["Si", 0.1664, 0.165, 0.5187], ["Si", 0.3347, 0.5013, 0.5191], ["Si", 0.5001, 0.834, 0.52], ["Si", 0.5009, 0.3337, 0.5199], ["Si", 0.6671, 0.667, 0.5199], ["Si", 0.8323, 0.9988, 0.5199], ["Si", 0.6661, 0.1654, 0.5197], ["Si", 0.8341, 0.501, 0.5202], ["Si", 0.9991, 0.8328, 0.5201], ["Si", 0.9988, 0.3325, 0.5185], ["C", 0.1667, 0.5, 0.5065], ["C", 0.3333, 0.8333, 0.5065], ["C", 0.1667, 1.0, 0.5065], ["C", 0.3333, 0.3333, 0.5065], ["C", 0.5, 0.6667, 0.5065], ["C", 0.5, 0.1667, 0.5065], ["C", 0.6667, 0.5, 0.5065], ["C", 0.8333, 0.8333, 0.5065], ["C", 0.6667, 1.0, 0.5065], ["C", 0.8333, 0.3333, 0.5065], ["C", 0.0, 0.6667, 0.5065], ["C", 0.0, 0.1667, 0.5065], ["Si", 0.1667, 0.5, 0.467], ["Si", 0.3333, 0.8333, 0.467], ["Si", 0.1667, 1.0, 0.467], ["Si", 0.3333, 0.3333, 0.467], ["Si", 0.5, 0.6667, 0.467], ["Si", 0.5, 0.1667, 0.467], ["Si", 0.6667, 0.5, 0.467], ["Si", 0.8333, 0.8333, 0.467], ["Si", 0.6667, 1.0, 0.467], ["Si", 0.8333, 0.3333, 0.467], ["Si", 0.0, 0.6667, 0.467], ["Si", 0.0, 0.1667, 0.467], ["C", 0.1667, 0.6667, 0.4538], ["C", 0.3333, 0.0, 0.4538], ["C", 0.1667, 0.1667, 0.4538], ["C", 0.3333, 0.5, 0.4538], ["C", 0.5, 0.8333, 0.4538], ["C", 0.5, 0.3333, 0.4538], ["C", 0.6667, 0.6667, 0.4538], ["C", 0.8333, 0.0, 0.4538], ["C", 0.6667, 0.1667, 0.4538], ["C", 0.8333, 0.5, 0.4538], ["C", 0.0, 0.8333, 0.4538], ["C", 0.0, 0.3333, 0.4538], ["Si", 0.1667, 0.6667, 0.4144], ["Si", 0.3333, 0.0, 0.4144], ["Si", 0.1667, 0.1667, 0.4144], ["Si", 0.3333, 0.5, 0.4144], ["Si", 0.5, 0.8333, 0.4144], ["Si", 0.5, 0.3333, 0.4144], ["Si", 0.6667, 0.6667, 0.4144], ["Si", 0.8333, 0.0, 0.4144], ["Si", 0.6667, 0.1667, 0.4144], ["Si", 0.8333, 0.5, 0.4144], ["Si", 0.0, 0.8333, 0.4144], ["Si", 0.0, 0.3333, 0.4144], ["C", 1.0, 0.5, 0.4014], ["C", 0.1667, 0.8333, 0.4014], ["C", 0.0, 0.0, 0.4014], ["C", 0.1667, 0.3333, 0.4014], ["C", 0.3333, 0.6667, 0.4014], ["C", 0.3333, 0.1667, 0.4014], ["C", 0.5, 0.5, 0.4014], ["C", 0.6667, 0.8333, 0.4014], ["C", 0.5, 1.0, 0.4014], ["C", 0.6667, 0.3333, 0.4014], ["C", 0.8333, 0.6667, 0.4014], ["C", 0.8333, 0.1667, 0.4014], ["Si", 1.0, 0.5, 0.3618], ["Si", 0.1667, 0.8333, 0.3618], ["Si", 0.0, 0.0, 0.3618], ["Si", 0.1667, 0.3333, 0.3618], ["Si", 0.3333, 0.6667, 0.3618], ["Si", 0.3333, 0.1667, 0.3618], ["Si", 0.5, 0.5, 0.3618], ["Si", 0.6667, 0.8333, 0.3618], ["Si", 0.5, 1.0, 0.3618], ["Si", 0.6667, 0.3333, 0.3618], ["Si", 0.8333, 0.6667, 0.3618], ["Si", 0.8333, 0.1667, 0.3618], ["C", 0.1667, 0.6667, 0.3487], ["C", 0.3333, 0.0, 0.3487], ["C", 0.1667, 0.1667, 0.3487], ["C", 0.3333, 0.5, 0.3487], ["C", 0.5, 0.8333, 0.3487], ["C", 0.5, 0.3333, 0.3487], ["C", 0.6667, 0.6667, 0.3487], ["C", 0.8333, 0.0, 0.3487], ["C", 0.6667, 0.1667, 0.3487], ["C", 0.8333, 0.5, 0.3487], ["C", 0.0, 0.8333, 0.3487], ["C", 0.0, 0.3333, 0.3487], ["H", 0.1667, 0.6667, 0.3263], ["H", 0.3333, 0.0, 0.3263], ["H", 0.1667, 0.1667, 0.3263], ["H", 0.3333, 0.5, 0.3263], ["H", 0.5, 0.8333, 0.3263], ["H", 0.5, 0.3333, 0.3263], ["H", 0.6667, 0.6667, 0.3263], ["H", 0.8333, 0.0, 0.3263], ["H", 0.6667, 0.1667, 0.3263], ["H", 0.8333, 0.5, 0.3263], ["H", 0.0, 0.8333, 0.3263], ["H", 0.0, 0.3333, 0.3263], ["Si", 0.9972, 0.4946, 0.9993], ["Si", 0.1603, 0.8251, 0.0015], ["Si", 0.0057, 0.9985, 0.9986], ["Si", 0.1649, 0.3345, 0.0005], ["Si", 0.3333, 0.6667, 0.9986], ["Si", 0.3316, 0.1726, 0.0016], ["Si", 0.5002, 0.5065, 0.9968], ["Si", 0.6695, 0.8361, 0.9982], ["Si", 0.4972, 0.0, 0.9983], ["Si", 0.6665, 0.3358, 0.0099], ["Si", 0.8328, 0.6659, 0.9976], ["Si", 0.8378, 0.1637, 0.9994], ["C", 0.1648, 0.6624, 0.013], ["C", 0.33, 0.0003, 0.0126], ["C", 0.1664, 0.1692, 0.0137], ["C", 0.3341, 0.5004, 0.0125], ["C", 0.5008, 0.8362, 0.0119], ["C", 0.4998, 0.3385, 0.0128], ["C", 0.6663, 0.6667, 0.0121], ["C", 0.8367, 0.9989, 0.0126], ["C", 0.6665, 0.1663, 0.0124], ["C", 0.8343, 0.5018, 0.0137], ["C", 0.9976, 0.8295, 0.0131], ["C", 0.999, 0.3317, 0.0135], ["Si", 0.1664, 0.6652, 0.0522], ["Si", 0.3319, 0.9991, 0.0523], ["Si", 0.1657, 0.1665, 0.0526], ["Si", 0.3342, 0.5008, 0.0519], ["Si", 0.4999, 0.8336, 0.0516], ["Si", 0.4991, 0.3353, 0.0534], ["Si", 0.6663, 0.6669, 0.0516], ["Si", 0.8346, 0.9995, 0.0518], ["Si", 0.6669, 0.1652, 0.0531], ["Si", 0.8347, 0.5018, 0.0534], ["Si", 0.9985, 0.8325, 0.0522], ["Si", 0.0005, 0.3329, 0.0524], ["C", 0.1667, 0.5, 0.0656], ["C", 0.3333, 0.8333, 0.0656], ["C", 0.1667, 1.0, 0.0656], ["C", 0.3333, 0.3333, 0.0656], ["C", 0.5, 0.6667, 0.0656], ["C", 0.5, 0.1667, 0.0656], ["C", 0.6667, 0.5, 0.0656], ["C", 0.8333, 0.8333, 0.0656], ["C", 0.6667, 1.0, 0.0656], ["C", 0.8333, 0.3333, 0.0656], ["C", 0.0, 0.6667, 0.0656], ["C", 0.0, 0.1667, 0.0656], ["Si", 0.1667, 0.5, 0.1051], ["Si", 0.3333, 0.8333, 0.1051], ["Si", 0.1667, 1.0, 0.1051], ["Si", 0.3333, 0.3333, 0.1051], ["Si", 0.5, 0.6667, 0.1051], ["Si", 0.5, 0.1667, 0.1051], ["Si", 0.6667, 0.5, 0.1051], ["Si", 0.8333, 0.8333, 0.1051], ["Si", 0.6667, 1.0, 0.1051], ["Si", 0.8333, 0.3333, 0.1051], ["Si", 0.0, 0.6667, 0.1051], ["Si", 0.0, 0.1667, 0.1051], ["C", 0.1667, 0.6667, 0.1183], ["C", 0.3333, 0.0, 0.1183], ["C", 0.1667, 0.1667, 0.1183], ["C", 0.3333, 0.5, 0.1183], ["C", 0.5, 0.8333, 0.1183], ["C", 0.5, 0.3333, 0.1183], ["C", 0.6667, 0.6667, 0.1183], ["C", 0.8333, 0.0, 0.1183], ["C", 0.6667, 0.1667, 0.1183], ["C", 0.8333, 0.5, 0.1183], ["C", 0.0, 0.8333, 0.1183], ["C", 0.0, 0.3333, 0.1183], ["Si", 0.1667, 0.6667, 0.1577], ["Si", 0.3333, 0.0, 0.1577], ["Si", 0.1667, 0.1667, 0.1577], ["Si", 0.3333, 0.5, 0.1577], ["Si", 0.5, 0.8333, 0.1577], ["Si", 0.5, 0.3333, 0.1577], ["Si", 0.6667, 0.6667, 0.1577], ["Si", 0.8333, 0.0, 0.1577], ["Si", 0.6667, 0.1667, 0.1577], ["Si", 0.8333, 0.5, 0.1577], ["Si", 0.0, 0.8333, 0.1577], ["Si", 0.0, 0.3333, 0.1577], ["C", 1.0, 0.5, 0.1707], ["C", 0.1667, 0.8333, 0.1707], ["C", 0.0, 0.0, 0.1707], ["C", 0.1667, 0.3333, 0.1707], ["C", 0.3333, 0.6667, 0.1707], ["C", 0.3333, 0.1667, 0.1707], ["C", 0.5, 0.5, 0.1707], ["C", 0.6667, 0.8333, 0.1707], ["C", 0.5, 1.0, 0.1707], ["C", 0.6667, 0.3333, 0.1707], ["C", 0.8333, 0.6667, 0.1707], ["C", 0.8333, 0.1667, 0.1707], ["Si", 1.0, 0.5, 0.2102], ["Si", 0.1667, 0.8333, 0.2102], ["Si", 0.0, 0.0, 0.2102], ["Si", 0.1667, 0.3333, 0.2102], ["Si", 0.3333, 0.6667, 0.2102], ["Si", 0.3333, 0.1667, 0.2102], ["Si", 0.5, 0.5, 0.2102], ["Si", 0.6667, 0.8333, 0.2102], ["Si", 0.5, 1.0, 0.2102], ["Si", 0.6667, 0.3333, 0.2102], ["Si", 0.8333, 0.6667, 0.2102], ["Si", 0.8333, 0.1667, 0.2102], ["C", 0.1667, 0.6667, 0.2234], ["C", 0.3333, 0.0, 0.2234], ["C", 0.1667, 0.1667, 0.2234], ["C", 0.3333, 0.5, 0.2234], ["C", 0.5, 0.8333, 0.2234], ["C", 0.5, 0.3333, 0.2234], ["C", 0.6667, 0.6667, 0.2234], ["C", 0.8333, 0.0, 0.2234], ["C", 0.6667, 0.1667, 0.2234], ["C", 0.8333, 0.5, 0.2234], ["C", 0.0, 0.8333, 0.2234], ["C", 0.0, 0.3333, 0.2234], ["H", 0.1667, 0.6667, 0.2458], ["H", 0.3333, 0.0, 0.2458], ["H", 0.1667, 0.1667, 0.2458], ["H", 0.3333, 0.5, 0.2458], ["H", 0.5, 0.8333, 0.2458], ["H", 0.5, 0.3333, 0.2458], ["H", 0.6667, 0.6667, 0.2458], ["H", 0.8333, 0.0, 0.2458], ["H", 0.6667, 0.1667, 0.2458], ["H", 0.8333, 0.5, 0.2458], ["H", 0.0, 0.8333, 0.2458], ["H", 0.0, 0.3333, 0.2458], ["O", 0.9335, 0.3313, 0.9132], ["O", 0.6661, 0.696, 0.7747], ["O", 0.0177, 0.4829, 0.6057], ["N", 0.4866, 0.0162, 0.9623], ["N", 0.7265, 0.5848, 0.6633], ["O", 0.3307, 0.6598, 0.9652], ["O", 0.3437, 0.1874, 0.9671], ["O", 0.1433, 0.8092, 0.6067], ["Ta", 0.3076, 0.4527, 0.9386], ["Ta", 0.1412, 0.4161, 0.7973], ["O", 0.9093, 0.9343, 0.7103], ["Ta", 0.3515, 0.5487, 0.6848], ["Ta", 0.7994, 0.6423, 0.7643], ["N", 0.813, 0.6299, 0.7239], ["O", 0.3323, 0.1838, 0.6066], ["Ta", 0.3645, 0.0886, 0.7408], ["Ta", 0.3517, 0.7941, 0.8441], ["O", 0.8066, 0.8479, 0.6571], ["Sr", 0.4867, 0.8278, 0.9259], ["N", 0.499, 0.5103, 0.9596], ["O", 0.0355, 0.003, 0.9658], ["Sr", 0.1313, 0.3707, 0.6318], ["O", 0.0344, 0.4205, 0.756], ["O", 0.3591, 0.0342, 0.7819], ["Ta", 0.8725, 0.0242, 0.6327], ["Sr", 0.1545, 0.1641, 0.6994], ["N", 0.9873, 0.1519, 0.6602], ["Sr", 0.764, 0.0545, 0.6982], ["O", 0.9752, 0.7891, 0.7781], ["Sr", 0.9747, 0.6118, 0.6395], ["Ta", 0.4691, 0.0994, 0.816], ["O", 0.2767, 0.5821, 0.9159], ["Sr", 0.6787, 0.3862, 0.7014], ["O", 0.5502, 0.2458, 0.7411], ["O", 0.8781, 0.3348, 0.7072], ["Sr", 0.7251, 0.2891, 0.9491], ["O", 0.167, 0.8237, 0.9666], ["Ta", 0.251, 0.8521, 0.6959], ["Ta", 0.6858, 0.683, 0.9444], ["O", 0.1686, 0.6685, 0.8579], ["Ta", 0.6714, 0.1578, 0.6269], ["O", 0.3406, 0.6815, 0.607], ["O", 0.1368, 0.6621, 0.72], ["Sr", 0.5188, 0.7947, 0.7578], ["O", 0.2117, 0.1229, 0.7466], ["Ta", 0.3096, 0.0072, 0.9521], ["Sr", 0.9454, 0.0082, 0.7635], ["Sr", 0.1786, 0.7449, 0.7728], ["O", 0.6618, 0.248, 0.6593], ["O", 0.9717, 0.4795, 0.9664], ["Sr", 0.3933, 0.1886, 0.881], ["N", 0.6656, 0.8329, 0.6095], ["N", 0.8288, 0.6518, 0.962], ["O", 0.4928, 0.6653, 0.6524], ["O", 0.7365, 0.0244, 0.7468], ["O", 0.6869, 0.6482, 0.8438], ["O", 0.7596, 0.4813, 0.7852], ["Sr", 0.4979, 0.3304, 0.6413], ["O", 0.5199, 0.5131, 0.6078], ["N", 0.6943, 0.7495, 0.9056], ["N", 0.4976, 0.9987, 0.609], ["O", 0.2451, 0.4119, 0.8287], ["Ta", 0.675, 0.7821, 0.8665], ["Ta", 0.0677, 0.4621, 0.7186], ["O", 0.4855, 0.2707, 0.8289], ["Sr", 0.7715, 0.2505, 0.7651], ["N", 0.6732, 0.8314, 0.9627], ["N", 0.0083, 0.0163, 0.6079], ["O", 0.3489, 0.8961, 0.7349], ["Ta", 0.4703, 0.828, 0.6344], ["Sr", 0.9144, 0.5815, 0.8341], ["O", 0.2114, 0.4083, 0.7145], ["O", 0.4692, 0.6777, 0.711], ["N", 0.658, 0.1192, 0.8111], ["Sr", 0.1791, 0.4453, 0.8739], ["O", 0.8173, 0.6659, 0.6071], ["Sr", 0.4917, 0.4928, 0.809], ["O", 0.8299, 0.1596, 0.9661], ["Ta", 0.8683, 0.76, 0.6919], ["O", 0.2964, 0.9803, 0.9148], ["N", 0.968, 0.2054, 0.7995], ["O", 0.6592, 0.9952, 0.6501], ["Ta", 0.6744, 0.6748, 0.6337], ["O", 0.3523, 0.382, 0.6714], ["O", 0.1721, 0.531, 0.6723], ["N", 0.0561, 0.7987, 0.68], ["Ta", 0.8175, 0.3433, 0.886], ["O", 0.3083, 0.5074, 0.776], ["N", 0.8879, 0.3119, 0.8515], ["Ta", 0.8288, 0.143, 0.8287], ["O", 0.3793, 0.7915, 0.8058], ["O", 0.8771, 0.5366, 0.8866], ["Sr", 0.1878, 0.9901, 0.6375], ["N", 0.4867, 0.7593, 0.8654], ["O", 0.0784, 0.5449, 0.8056], ["Sr", 0.0655, 0.6329, 0.9282], ["O", 0.6279, 0.2374, 0.9001], ["N", 0.3214, 0.0571, 0.6984], ["O", 0.6655, 0.3171, 0.6058], ["N", 0.3553, 0.8389, 0.6636], ["O", 0.1605, 0.3345, 0.966], ["N", 0.2626, 0.3146, 0.9111], ["Sr", 0.9869, 0.1336, 0.9333], ["N", 0.3809, 0.987, 0.8487], ["O", 0.8029, 0.9777, 0.8518], ["N", 0.8417, 0.1729, 0.6083]]}, "definitions": "The barrier for holes is the channel's valence edge less the insulator's, and that for electrons is the insulator's conduction edge less the channel's. By our own rule, the glass's valence edge passes over one filled level for every 20 anions, which in oxides usually puts it 0.2 to 0.7 eV under the highest, and with nitrogen can put it further. Its conduction edge passes over up to as many empty levels that are spread over fewer than ten atoms.", "run_times": ["r²SCAN and HSE06 on the channel's crystal (8 atoms): 8 s on 16 vCPUs (Intel Xeon).", "melt, quench and vibrations of the glass with PET-MAD, 6 runs (101 atoms): 1,736 to 1,939 s each on 4 vCPUs (AMD EPYC).", "r²SCAN relaxation of the glass in the DFT code, 6 runs (101 atoms): 140 to 644 s each on 16 vCPUs (AMD EPYC, Intel Xeon).", "levels of the glass in the DFT code, once with HSE06 and twice with dielectric-dependent PBE0, 6 runs (101 atoms): 223 to 635 s each on 16 vCPUs (AMD EPYC, Intel Xeon).", "melt and quench of the insulator on the channel with PET-MAD, 10 runs (274 atoms): 1,279 to 1,775 s each on 16 vCPUs (AMD EPYC).", "r²SCAN relaxation of the stack in the DFT code, 10 runs (370 atoms): 214 to 928 s each on 16 vCPUs (AMD EPYC, Intel Xeon)."]}